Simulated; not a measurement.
{"formula": "Sc2TaAg", "space_group": "P4/mmm", "property": "optical response and colour of a metal", "method": {"name": "r²SCAN", "program": "dft", "known_error": "In our tests on 21 metals, its reflectance near 633 nm missed the measured one by 4 percentage points in the median, but by 19 to 28 in copper, TiN and AuAl₂, and in an earlier test by 38 in VN."}, "notes": ["The spectrum is that of independent particles, without local fields or spin–orbit coupling. The free electrons' damping isn't calculated, but taken as 0.1 eV. The transitions between bands are smeared by 0.1 eV, and their lifetimes, which would smooth peaks and dips, are left out.", "A reflectance is a flat surface's at normal incidence, and the colour is that of its mirror reflection in daylight. They and ε are means over polarisations. The film is free-standing and has that mean ε, and the sunlight is AM1.5G. The sphere is far smaller than the wavelength, and a value for a range is a mean over photon energy.", "r²SCAN puts the filled d bands of Ag too high, so any transitions from them begin too low, in a true metal by some tenths of an eV.", "The lowest plasmon is taken as the first energy at which ε₁ rises through zero with an ε₂ under 2, or under 5 if that zero is sharp. The strongest peak of energy loss can lie far higher. Over 8 eV ε₁ often grazes zero, so the plasmon can be many eV wide, and another zero could have counted. Its energy hasn't been tested against measurement."], "structure": {"cell": {"a": 3.104, "c": 8.304}, "sites": [["Sc", "2g", 0, 0, 0.2548], ["Ta", "1c", 0.5, 0.5, 0], ["Ag", "1d", 0.5, 0.5, 0.5]], "relaxed_in": "r²SCAN", "starting_structure": "a calculated one from the Alexandria database"}, "values": {"unscreened_plasma_energy_of_free_electrons_eV": 4.19, "least_unscreened_plasma_energy_over_polarisations_eV": 3.66, "polarisation_of_plasmon_and_onset": "across c", "lowest_plasmon_eV": 13.51, "interband_onset_eV": null, "reflectance_percent": {"450 nm": 50, "550 nm": 58, "633 nm": 58, "650 nm": 60}, "permittivity_at_633_nm": {"ε1": -5.1, "ε2": 19}, "interband_ε2": {"0.5 eV": 53, "0.75 eV": 35, "1 eV": 32, "1.25 eV": 35, "1.5 eV": 28, "2 eV": 18, "3 eV": 10, "5 eV": 7.0}, "plasmonic_quality_−ε1/ε2_at_633_nm": 0.27, "colour_CIELAB": {"L*": 80, "a*": -3, "b*": 7, "C*": 7}, "sunlight_absorbed_by_an_opaque_piece_percent": 39, "daylight_through_a_10_nm_film_percent": 25, "width_of_hyperbolic_range_eV": 0.0, "absorption_of_a_small_sphere_in_water_um2_per_um3": {"400 to 700 nm": 19, "700 to 1350 nm": 4.7}, "mean_interband_ε2_from_800_to_2500_nm": 35}, "ground_state": {"method": "r²SCAN", "program": "dft", "energy_above_hull_meV_per_atom": 114, "magnetic_order": "none"}, "notes_on_the_results": {"notes": ["The free electrons' plasma energy is 4.19 eV (4.4 across c and 3.7 along c). The plasmon is given for light polarised across c, where the crystal conducts best. That polarisation's ε₁ first rises through zero at 2.92 eV, but with an ε₂ of 10 that is too damped to count as a plasmon. The lowest zero that is sharp, or has little loss, is the plasmon at 13.51 eV.", "For light polarised across c, the ε₂ of the transitions between bands is already over 1 at 0.3 eV, the lowest energy that is looked at, so no onset is given. A clear window, in which it stays under 1 just above the plasmon, is looked for only where the plasmon lies under 5 eV.", "At 633 nm, depending on the polarisation, it reflects 57% across c and 61% along c, a contrast of 3 points by the unrounded values.", "The absorption of a small sphere of it in water has no strong, clear peak between 0.5 and 5 eV, but rises to 68 μm² per μm³ by 5 eV. The sphere's plasmon needs ε₁ near −3.5 and a small ε₂.", "From 0.90 eV to 1.54 eV, ε₁ is negative for one polarisation and positive for another, and that is the widest of several such stretches. But to count as hyperbolic it has to be larger in size than ε₂ in both, and no such range is 0.05 eV wide. Within that stretch it comes nearest at 1.28 eV, where ε is −7.9 + 37i across c and 5.4 + 32i along c."]}, "run_times": {"this_property": ["r²SCAN single point with independent-particle optics (4 atoms, 726 k-points, 363-point k-mesh for the optics, 67 bands, k·p interpolation between the k-points): 22 s on 4 vCPUs (AMD EPYC)."]}}